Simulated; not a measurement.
{"formula": "CuPS3", "space_group": "R-3", "property": "orbital make-up of the electronic states", "method": {"name": "r²SCAN+rVV10, with Löwdin's projections of the states", "program": "our DFT code", "known_error": "In our tests on 61 crystals, our DFT code and VASP agreed within 0.05 eV on a centre and 1 point on a share nine times in ten, but another choice of orbitals often changes a share by 10 to 60% of itself, and typically moves a centre by 0.1 eV, or by 0.3 for an early metal's d and 0.7 for a metal's p."}, "notes": ["Our DFT code projects the states on free atoms' orbitals, made orthogonal by Löwdin's method, and our own script averages over energy, so counts and shares are approximate.", "A shell's centre is the mean energy of the middle 80% of its filled states, over all its element's atoms, and its marks are the means around their 10% and 90% points. Its count includes its share of the bonds, so a formally empty shell has one too.", "Energies are from the Fermi level, and states are counted down to −12 eV, or −17 for P 3p and S 3p. A shell may have gaps between its marks, so its centre is a mean and needn't be a level. Weight in a distant band can pull a mark far out, and the centre too.", "Densities of states are of both spins, and are converged to about 5%, except beside narrow peaks and in dips. Those at the Fermi level are averaged over about 0.1 eV, so beside a steep edge they take in its tail.", "The rest of the states lies in shells that aren't named, such as most elements' outer s, or in no orbital, as between the atoms. Most metals' empty p shells aren't projected on, so their neighbours' counts and shares take in part of that weight.", "The remaining notes are on the crystal's structure and ground state.", "r²SCAN+rVV10 can give a metal moments that are too large, or that the real one lacks, and can choose the wrong order."], "caution": "The crystal's structure or ground state is in some doubt; see the notes after the results.", "structure": {"cell": {"a": 5.851, "c": 19.111}, "sites": [["Cu", "6c", 0, 0, 0.1668], ["P", "6c", 0, 0, 0.4427], ["S", "18f", -0.0003, 0.337, 0.4186]], "relaxed_in": "r²SCAN+rVV10", "starting_structure": "a calculated one from the Open Quantum Materials Database"}, "values": {"filled_shells": {"Cu 3d": {"electrons_per_atom": 9.5, "centre_eV": -2.65, "lower_mark_eV": -3.9, "upper_mark_eV": -1.1}, "P 3p": {"electrons_per_atom": 3.0, "centre_eV": null, "lower_mark_eV": null, "upper_mark_eV": -2.6}, "S 3p": {"electrons_per_atom": 4.5, "centre_eV": -3.4, "lower_mark_eV": -6.9, "upper_mark_eV": -0.8}}, "states_at_the_fermi_level_per_eV_per_atom": 0.36, "mean_states_per_eV_per_atom_in_ranges_from_the_fermi_level": {"−1.5 to 0 eV": 0.53, "−0.3 to 0 eV": 0.57, "0 to 0.3 eV": 0.37, "0 to 1.5 eV": 0.13}, "shares_at_the_fermi_level_percent": {"S 3p": 59, "Cu 3d": 35, "P 3p": 2, "the rest": 4}, "states_at_the_fermi_level_per_eV_per_atom_of_its_element": {"Cu 3d": 0.62, "P 3p": 0.032, "S 3p": 0.35}}, "ground_state": {"method": "r²SCAN+rVV10", "program": "our DFT code", "energy_above_hull_meV_per_atom": 59, "magnetic_order": "ferromagnetic", "kind_of_order_is_decided_in_this_method": false}, "notes_on_the_results": {"notes": ["Part of P 3p lies far down, among the s bands, which pull its lower mark down to −14.0 eV, and can pull its centre too, which comes out at −7.77 eV, so neither is given as a value.", "Within 1.5 eV of the Fermi level the density of states, per eV and atom and averaged over about 0.1 eV, is highest (0.80) at −0.30 eV. It stays above half of that from −0.68 to −0.08 eV. Within 1.5 eV of the Fermi level it is lowest (0.000) at the upper end of that range.", "The remaining notes are on the crystal's structure and ground state.", "The crystal lies 59 meV per atom above another structure of this formula, one from the Materials Project in space group P4_2/mnm.", "The magnetic order is undecided, since the lowest states are too close to rank with confidence."]}, "run_times": {"this_property": ["Our DFT code, r²SCAN+rVV10 single point with density of states (10 atoms, 7×7×7 k-mesh, 14×14×14 k-mesh for the density of states, spin-polarised): 96 s on 16 vCPUs (Intel Xeon)."]}}